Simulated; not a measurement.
{"formula": "Y6TeO12", "space_group": "R-3", "property": "orbital make-up of the electronic states", "method": {"name": "r²SCAN, with Löwdin's projections of the states", "program": "our DFT code", "known_error": "In our tests on 61 crystals, our DFT code and VASP agreed within 0.05 eV on a centre and 1 point on a share nine times in ten, but another choice of orbitals often changes a share by 10 to 60% of itself, and typically moves a centre by 0.1 eV, or by 0.3 for an early metal's d and 0.7 for a metal's p."}, "notes": ["Our DFT code projects the states on free atoms' orbitals, made orthogonal by Löwdin's method, and our own script averages over energy, so counts and shares are approximate.", "A shell's centre is the mean energy of the middle 80% of its filled states, over all its element's atoms, and its marks are the means around their 10% and 90% points. Its count includes its share of the bonds, so a formally empty shell has one too.", "What a shell has below the lowest energy that is counted, as in the 2s bands of N, O and F, is left out, so its count can be short.", "Energies are from the valence-band top, and states are counted down to −12 eV, or −17 for Te 5s. A shell may have gaps between its marks, so its centre is a mean and needn't be a level. Weight in a distant band can pull a mark far out, and the centre too.", "The shares of the highest filled and the lowest empty state are means over any states that are degenerate with them. Those within 0.3 eV can differ, since a flatter band nearby can outweigh that state.", "The rest of the states lies in shells that aren't named, such as most elements' outer s, or in no orbital, as between the atoms. Most metals' empty p shells aren't projected on, so their neighbours' counts and shares take in part of that weight.", "The d shell of Y is wide enough to take in part of the neighbours' states, so its weight in the filled states can be too high.", "These states are calculated without spin–orbit coupling, which would split Te 5p.", "The remaining notes are on the crystal's structure and ground state.", "The gap in r²SCAN is typically 20 to 30% too narrow, by our tests."], "structure": {"cell": {"a": 9.784, "c": 9.334}, "sites": [["Y", "18f", 0.0415, 0.2532, 0.6441], ["Te", "3a", 0, 0, 0], ["O", "18f", 0.0318, 0.2241, 0.4011], ["O", "18f", 0.0408, 0.1849, 0.8888]], "relaxed_in": "r²SCAN", "starting_structure": "a calculated one from the Materials Project"}, "values": {"filled_shells": {"Y 4d": {"electrons_per_atom": 1.2, "centre_eV": -2.16, "lower_mark_eV": -3.6, "upper_mark_eV": -0.9}, "Te 5s": {"electrons_per_atom": 0.7, "centre_eV": -9.11, "lower_mark_eV": -9.2, "upper_mark_eV": -8.9}, "Te 5p": {"electrons_per_atom": 1.3, "centre_eV": -5.14, "lower_mark_eV": -5.4, "upper_mark_eV": -4.5}, "O 2p": {"electrons_per_atom": 5.0, "centre_eV": -1.75, "lower_mark_eV": -3.9, "upper_mark_eV": -0.4}}, "shares_within_0.3_eV_of_the_valence_band_top_percent": {"O 2p": 94, "Y 4d": 3, "the rest": 3}, "shares_within_0.3_eV_of_the_conduction_band_bottom_percent": {"O 2p": 38, "Te 5s": 28, "Y 4d": 12, "the rest": 22}, "shares_of_the_highest_filled_state_percent": {"O 2p": 95, "Y 4d": 2, "the rest": 3}, "shares_of_the_lowest_empty_state_percent": {"O 2p": 34, "Te 5s": 25, "Y 4d": 10, "the rest": 31}}, "ground_state": {"method": "r²SCAN", "program": "our DFT code", "energy_above_hull_meV_per_atom": 0, "magnetic_order": "none"}, "run_times": {"this_property": ["Our DFT code, r²SCAN single point with density of states (19 atoms, 4×4×4 k-mesh, 9×9×9 k-mesh for the density of states): 14 s on 16 vCPUs (AMD EPYC)."]}}